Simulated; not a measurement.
{"fragment": "CH3C(N)NCH2O", "formula": "C3H5N2O", "face": "Cu(111)", "about": "Part of a network of reactions for the thermal atomic layer deposition of Cu on itself. The slab was cut from the crystal at rev-vdW-DF2's lattice (a = 3.608 Å), and is 6.2 Å thick, with its lowest 50% of atoms held. In rev-vdW-DF2's tests of this slab with Cl, CO and an adatom, a finer k-mesh than the energies' moved an energy of adsorption by up to 0.02 eV (1.4%), a wider cell (where the site was the same) by 0.03 eV (2.2%), and more held layers by 0.04 eV (3.0%), where the percentages are of those energies' mean size.", "method": "Plane-wave PAW DFT. rev-vdW-DF2 made the structures and vibrations, from starts that learned potentials proposed, and r²SCAN+rVV10, optB88-vdW and RPBE are single points on those structures. optB88-vdW is close kin to rev-vdW-DF2, so their agreement shows little, and RPBE has no dispersion, so it binds large fragments too weakly. A star marks what is adsorbed. Each fragment is alone in its cell on a clean face, where a film that grows is crowded and rough. Energies are electronic, with no zero-point energy unless they say so. The slab is Cu64, with its lowest 32 atoms held, in a cell of 0.90 nm² by 22.5 Å, with a dipole correction. Its k-mesh is 2×2 shifted for structures and 4×4 shifted for energies, which are extrapolated from a Gaussian smearing of 0.2 eV. Each energy had a search for lower electronic states. rev-vdW-DF2's also tested for a magnet, and the other methods have spin only where it found one. Free molecules and solids were relaxed in rev-vdW-DF2 too, in cells and meshes of their own, and each method has one cutoff for them and the slab. Atoms count as bonded within 1.22 times the sum of their covalent radii plus 0.1 Å, and hollows of different stacking aren't told apart. Wavenumbers are with the slab held still, so by the reduced mass the stretch of a bond to one of its atoms is too low, by up to about half where that atom is much the lighter.", "search": "The learned potential PET-MAD relaxed 112 starts, which were made by docking it at random sites. It then tried 96 changes to the lowest. Another learned potential relaxed 144 more starts. DFT relaxed 5 of the proposed structures.", "known_errors": ["Against 9 binding energies of H, O and small molecules on Ru, Rh and Ir, derived from measurements, the mean absolute error was 0.33 eV (29% of the mean size) in rev-vdW-DF2, 0.49 (43%) in r²SCAN+rVV10, 0.33 (29%) in optB88-vdW and 0.29 (25%) in RPBE. In rev-vdW-DF2, all of them were too strong. RPBE's error is mostly that of NH₃ and two alkanes, which it binds too weakly or not at all. In rev-vdW-DF2, 7 differences between them of over 0.2 eV (0.61 on average) were 25% off, and 100% had the right sign. So rev-vdW-DF2 missed our pass mark (0.2 eV and 25%, with differences under 50% off and 85% right in sign). Trends between faces are barely tested. No measured case had a halogen, a precursor or a large ligand, or was on Mo or a compound.", "A random 75 early fragments were searched again, about three times as hard and from another seed. In rev-vdW-DF2 that found a state over 0.1 eV lower (3% of a mean formation energy) in 6 of them, by at most 0.8 eV. The larger ones among them had had about 50 to 65 starts on PET-MAD, where later ones have 112."], "first_starts_that_became_something_else_on_PET-MAD": {"CH3C(N)NCHO* + H*": 17, "cyclo[C(CH3)NCH2ON]*": 1}, "formation_energy_eV": {"reaction": "3 CH4(g) + 2 NH3(g) + H2O(g) → CH3C(N)NCH2O* + 7.5 H2(g)", "rev-vdW-DF2": 4.66, "r²SCAN+rVV10": 4.78, "optB88-vdW": 4.49, "RPBE": 6.81, "range": "2.32 eV, 45% of their mean size (0.29 eV without RPBE)", "signs": "agree"}, "in_rev-vdW-DF2": {"bonded": "N to 3 Cu; N to 1 Cu; O to 2 Cu", "bonds_to_the_slab_Å": {"N6–Cu(s)": [1.93, 1.95, 2.05], "N7–Cu(s)": [1.99], "O11–Cu(s)": [2.02, 2.02]}, "own_bonds_Å": {"C1–C5": 1.51, "C5–N6": 1.35, "C5–N7": 1.34, "N7–C8": 1.46, "C8–O11": 1.42}, "bader_charge_e": -1.39, "bader_charges_e": {"C1": 0.02, "C5": 0.96, "N6": -1.16, "N7": -1.09, "C8": 0.82, "O11": -1.05}, "work_function_eV": {"clean": 5.02, "with_it": 4.31}, "d_band_centre_of_the_bonded_atoms_when_clean_eV": -2.44, "largest_move_of_a_slab_atom_Å": 0.24, "wavenumbers_cm-1": "56 106 130 137 225 254 269 276 310 336 494 522 581 621 834 949 982 1000 1055 1072 1191 1290 1320 1340 1370 1422 1430 1449 2877 2925 2944 3006 3059", "poses_and_their_eV_above_it_on_the_structures_mesh": [["N to 3 Cu; N to 1 Cu; O to 2 Cu", 0.0], ["N to 3 Cu; N to 1 Cu; O to 2 Cu", 0.02], ["N to 3 Cu; N to 1 Cu; O to 2 Cu", 0.08], ["N to 3 Cu; N to 1 Cu; O to 2 Cu", 0.13], ["C to 1 Cu; N to 3 Cu; N to 2 Cu; O to 2 Cu", 0.36]], "structure_Å": "C1 0.00 0.00 3.37; H2 -0.12 -1.09 3.41; H3 1.08 0.23 3.35; H4 -0.42 0.45 4.28; C5 -0.68 0.54 2.14; N6 -1.26 -0.33 1.28; N7 -0.73 1.86 1.87; C8 0.05 2.86 2.57; H9 -0.63 3.57 3.08; H10 0.73 2.41 3.32; O11 0.84 3.58 1.63; Cu(s) 0.17 0.24 -0.08; Cu(s) -2.58 0.26 0.00; Cu(s) -1.16 -1.97 0.23; Cu(s) -1.28 2.45 0.05; Cu(s) 1.44 2.47 0.04; Cu(s) 0.06 4.67 0.12"}, "run_times": ["a search for a fragment's poses with the learned potential PET-MAD (75 atoms): 855 s on 16 vCPUs (Intel Xeon).", "relaxations with a learned potential, and not DFT (75 atoms): 32 s on one shared H100.", "rev-vdW-DF2 relaxation of a slab, 6 runs (64 to 75 atoms): 33 to 335 s each on 16 vCPUs (AMD EPYC, Intel Xeon).", "rev-vdW-DF2 single point on a slab, with a search for lower electronic states, 3 runs (64 to 75 atoms): 61 to 518 s each on 16 vCPUs (AMD EPYC, Intel Xeon).", "r²SCAN+rVV10 single point on a slab, with a search for lower electronic states, 2 runs (64 to 75 atoms): 156 to 325 s each on 16 vCPUs (AMD EPYC, Intel Xeon).", "optB88-vdW single point on a slab, with a search for lower electronic states, 2 runs (64 to 75 atoms): 51 to 72 s each on 16 vCPUs (AMD EPYC).", "RPBE single point on a slab, with a search for lower electronic states, 2 runs (64 to 75 atoms): 42 to 86 s each on 16 vCPUs (AMD EPYC).", "rev-vdW-DF2 force constants of an adsorbate by finite differences in the DFT code, 2 runs (75 atoms): 487 to 509 s each on 16 vCPUs (AMD EPYC)."]}